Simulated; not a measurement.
{"formula": "NiCoP2S6", "space_group": "C2", "property": "orbital make-up of the electronic states", "method": {"name": "r²SCAN+rVV10, with Löwdin's projections of the states", "program": "our DFT code", "known_error": "In our tests on 61 crystals, our DFT code and VASP agreed within 0.05 eV on a centre and 1 point on a share nine times in ten, but another choice of orbitals often changes a share by 10 to 60% of itself, and typically moves a centre by 0.1 eV, or by 0.3 for an early metal's d and 0.7 for a metal's p."}, "notes": ["Our DFT code projects the states on free atoms' orbitals, made orthogonal by Löwdin's method, and our own script averages over energy, so counts and shares are approximate.", "A shell's centre is the mean energy of the middle 80% of its filled states, over all its element's atoms, and its marks are the means around their 10% and 90% points. Its count includes its share of the bonds, so a formally empty shell has one too.", "Energies are from the valence-band top, and states are counted down to −12 eV, or −17 for P 3p and S 3p. A shell may have gaps between its marks, so its centre is a mean and needn't be a level. Weight in a distant band can pull a mark far out, and the centre too.", "The shares of the highest filled and the lowest empty state are means over any states that are degenerate with them. Those within 0.3 eV can differ, since a flatter band nearby can outweigh that state.", "The rest of the states lies in shells that aren't named, such as most elements' outer s, or in no orbital, as between the atoms. Most metals' empty p shells aren't projected on, so their neighbours' counts and shares take in part of that weight.", "The remaining notes are on the crystal's structure and ground state.", "Without a U, the gap in r²SCAN+rVV10 of a compound with moments on an open d shell can be several times too narrow.", "r²SCAN+rVV10 can choose the wrong magnetic order, or give one to a crystal that really has none."], "values": {"filled_shells": {"Ni 3d": {"electrons_per_atom": 8.5, "centre_eV": -2.29, "lower_mark_eV": -4.3, "upper_mark_eV": -0.9}, "Co 3d": {"electrons_per_atom": 7.4, "centre_eV": -2.4, "lower_mark_eV": -4.4, "upper_mark_eV": -0.4}, "P 3p": {"electrons_per_atom": 2.9, "centre_eV": null, "lower_mark_eV": null, "upper_mark_eV": -2.5}, "S 3p": {"electrons_per_atom": 4.6, "centre_eV": -3.24, "lower_mark_eV": -6.8, "upper_mark_eV": -0.8}}, "shares_within_0.3_eV_of_the_valence_band_top_percent": {"S 3p": 57, "Co 3d": 26, "Ni 3d": 12, "P 3p": 2, "the rest": 3}, "shares_within_0.3_eV_of_the_conduction_band_bottom_percent": {"Co 3d": 86, "S 3p": 6, "Ni 3d": 3, "P 3p": 1, "the rest": 4}, "shares_of_the_highest_filled_state_percent": {"S 3p": 59, "Co 3d": 21, "Ni 3d": 16, "P 3p": 1, "the rest": 3}, "shares_of_the_lowest_empty_state_percent": {"Co 3d": 90, "S 3p": 4, "Ni 3d": 1, "P 3p": 1, "the rest": 4}}, "structure": {"cell": {"a": 5.844, "b": 10.13, "c": 6.621, "beta": 107.02}, "sites": [["Ni", "2a", 0, 0, 0], ["Co", "2a", 0, 0.3334, 0], ["P", "4c", 0.0579, 0.6665, 0.1712], ["S", "4c", 0.2405, 0.164, 0.2414], ["S", "4c", 0.2544, 0.4977, 0.241], ["S", "4c", 0.253, 0.3378, 0.7584]], "relaxed_in": "r²SCAN+rVV10", "starting_structure": "a calculated one from the Alexandria database"}, "ground_state": {"method": "r²SCAN+rVV10", "program": "our DFT code", "energy_above_hull_meV_per_atom": 26, "magnetic_order": "antiferromagnetic"}, "notes_on_the_results": {"notes": ["Part of P 3p lies far down, among the s bands, which pull its lower mark down to −13.8 eV, and can pull its centre too, which comes out at −7.63 eV, so neither is given as a value."]}, "run_times": {"this_property": ["Our DFT code, r²SCAN+rVV10 single point with density of states (20 atoms, 60 k-points, 540-point k-mesh for the density of states, spin-polarised): 2.1 min on 16 vCPUs (AMD EPYC)."]}}